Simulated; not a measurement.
{"formula": "YB", "space_group": "Cmcm", "property": "shifts of the vibrations at Γ with pressure", "method": {"name": "harmonic modes at Γ, from force constants by displacements in r²SCAN+rVV10, in cells with 2% less and more volume, with the shape and atoms relaxed", "program": "The DFT code, with our own scripts for the modes and their slopes", "known_error": "In our only test on a metal, Sb, the slope was nearly twice the measured one, while in 14 insulators without moments, half of 62 measured slopes, all under 10 cm⁻¹ per GPa, were met within 0.4."}, "notes": ["A Grüneisen parameter is −d ln ν/d ln V, and a slope is that times the frequency over the bulk modulus, both at zero pressure and 0 K.", "In our tests, two codes' Grüneisen parameters differed by up to 0.15 for lines above 170 cm⁻¹, and mostly by up to 0.4 for those from 90 to 150, and none under 90 was compared. For a line near 90 cm⁻¹ that pressure softens fast, they were −5.9 and −4.4.", "In our tests on 20 non-magnetic metals in r²SCAN, 1.5 times the k-points along each axis changed the highest line's Grüneisen parameter by 3% or less in 18, and by 10 and 14% in the other two.", "The k-points can move a metal's low modes far: in our tests a denser mesh raised one by half in one metal, and made a large imaginary one real in another."], "caution": "Some of these results are doubtful; see the notes after them.", "values": {"highest_mode_slope_cm-1_per_GPa": 10.6, "highest_mode_gruneisen_parameter": 0.77, "least_gruneisen_parameter_of_modes_from_50_cm-1": 0.54, "modes": [{"frequency_cm-1": 136, "symmetry": "B3g", "allowed_in": "Raman", "gruneisen_parameter": 0.8, "slope_cm-1_per_GPa": 1.6, "kinetic_energy_and_motion": "Y 100%"}, {"frequency_cm-1": 137, "symmetry": "B1g", "allowed_in": "Raman", "gruneisen_parameter": 1.6, "slope_cm-1_per_GPa": 3.2, "kinetic_energy_and_motion": "Y 99%"}, {"frequency_cm-1": 159, "symmetry": "Ag", "allowed_in": "Raman", "gruneisen_parameter": 1.2, "slope_cm-1_per_GPa": 2.7, "kinetic_energy_and_motion": "Y 99%"}, {"frequency_cm-1": 318, "symmetry": "B1u", "allowed_in": "infrared", "gruneisen_parameter": 0.54, "slope_cm-1_per_GPa": 2.5, "kinetic_energy_and_motion": "B 89%"}, {"frequency_cm-1": 348, "symmetry": "B3u", "allowed_in": "infrared", "gruneisen_parameter": 0.97, "slope_cm-1_per_GPa": 4.9, "kinetic_energy_and_motion": "B 89%"}, {"frequency_cm-1": 405, "symmetry": "B2u", "allowed_in": "infrared", "gruneisen_parameter": 0.63, "slope_cm-1_per_GPa": 3.7, "kinetic_energy_and_motion": "B 89%"}, {"frequency_cm-1": 456, "symmetry": "B1g", "allowed_in": "Raman", "gruneisen_parameter": 0.67, "slope_cm-1_per_GPa": 4.4, "kinetic_energy_and_motion": "B 99%"}, {"frequency_cm-1": 580, "symmetry": "Ag", "allowed_in": "Raman", "gruneisen_parameter": 0.72, "slope_cm-1_per_GPa": 6.0, "kinetic_energy_and_motion": "B 99%"}, {"frequency_cm-1": 950, "symmetry": "B3g", "allowed_in": "Raman", "gruneisen_parameter": 0.77, "slope_cm-1_per_GPa": 10.6, "kinetic_energy_and_motion": "B 100%; stretches B–B"}], "bulk_modulus_GPa": 69, "percent_change_of_axes_for_1_percent_of_volume": {"a": 0.28, "b": 0.5, "c": 0.22}}, "structure": {"cell": {"a": 3.553, "b": 12.916, "c": 3.187}, "sites": [["Y", "4c", 0, 0.1254, 0.25], ["B", "4c", 0, 0.477, 0.25]], "relaxed_in": "r²SCAN+rVV10", "starting_structure": "a calculated one from the Alexandria database"}, "ground_state": {"method": "r²SCAN+rVV10", "program": "dft", "energy_above_hull_meV_per_atom": 28, "magnetic_order": "none"}, "notes_on_the_results": {"notes": ["If it's really a metal, free electrons largely hide the infrared lines.", "A separate calculation of its harmonic spectrum, by frozen waves, found no imaginary mode at its own wavevectors."]}, "run_times": {"this_property": ["r²SCAN+rVV10 relaxation in a fixed cell, 6 runs (4 atoms, 3,072 k-points): from 5 s (1 step) to 21 s (4 steps) on 16 vCPUs, summing to 75 s.", "r²SCAN+rVV10 finite-difference Γ-point phonons with their ground state, 3 runs (4 atoms, 2,880 k-points): 43 s to 2.5 min each on 16 vCPUs, summing to 4.0 min.", "Together these used 84 vCPU-minutes."]}}